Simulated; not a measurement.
{"formula": "BaV(AsO4)2", "space_group": "C2/m", "property": "magnetic ground state among collinear orders", "method": {"name": "r²SCAN+U (U = 1 eV on V)", "program": "dft", "known_error": "On oxides and halides with a U in our tests, it told rightly whether a magnet has a net moment or is an antiferromagnet in 158 of 184, missed measured ordered moments by 0.3 μB on average, and gave an order to 10 of 11 that really have none. Its competing phases and elements may have used any of our builds. Put on one zero, their energies agreed within 0.13 meV per atom in nine of ten, but about one magnetic run in fifty ended in another state."}, "notes": ["The moments are spins alone, and a site's is that within a sphere whose radius is about 0.4 of its atom's shortest bond.", "A U can give moments to a compound with one d electron that really has none, as it does the metal SrVO₃, and VO₂, whose ions really pair."], "caution": "Some of these results are doubtful; see the notes after them.", "structure": {"cell": {"a": 8.203, "b": 5.435, "c": 7.796, "beta": 95.17}, "sites": [["Ba", "2a", 0, 0, 0], ["V", "2c", 0, 0, 0.5], ["As", "4i", 0.3732, 0, 0.7], ["O", "4i", 0.2274, 0, 0.5316], ["O", "4i", 0.3124, 0, 0.8973], ["O", "8j", 0.0087, 0.2455, 0.3178]], "relaxed_in": "r²SCAN+U (U = 1 eV on V)", "starting_structure": "a calculated one from the Alexandria database"}, "values": {"magnetic_order": "antiferromagnetic", "kind_of_order_is_decided_in_this_method": true, "net_moment_μB_per_formula_unit": 0.0, "site_moments_μB": {"V": [0.8, -0.8]}, "list_of_orders": [{"order": "the ground state's order (spins opposed in half of the V–V pairs at 4.92 Å and none at 7.80 Å)", "energy_meV_per_magnetic_atom": -3.3}, {"order": "spins opposed in half of the V–V pairs at 4.92 Å and all at 7.80 Å", "energy_meV_per_magnetic_atom": -3.3}, {"order": "parallel spins", "energy_meV_per_magnetic_atom": 0}, {"order": "spins opposed in none of the V–V pairs at 4.92 Å and all at 7.80 Å", "energy_meV_per_magnetic_atom": 0.0}, {"order": "spins opposed in all of the V–V pairs at 4.92 Å and none at 7.80 Å", "energy_meV_per_magnetic_atom": 1.7}]}, "ground_state": {"method": "r²SCAN+U", "program": "dft", "energy_above_hull_meV_per_atom": 0}, "notes_on_the_results": {"notes": ["By their coarse meshes of k-points, the list's energies can be several meV off.", "Spins are opposed in half of the V–V pairs at 4.92 Å and in all at 5.43 Å. The spins form alternating (110) layers, 4.5 Å apart.", "This is the lowest state found from seven collinear starts. The list's distances and energies, per V, are from rougher runs with fewer k-points, on the structure relaxed from parallel spins. With the full k-points, and relaxed only where that promised a gain, this state lies 3.3 meV per V below parallel spins. Relaxing this order promised next to no gain, so its structure is the one to which the parallel start relaxed. The list leaves out further states, from +1.8 up.", "The electrons with a U may settle in several states, and this is the lowest that a search found in this cell."]}}